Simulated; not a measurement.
{"material": "amorphous Ga₆₄In₃₆ oxide", "nominal_atomic_percent": {"Ga": 25.6, "In": 14.4, "O": 60.0}, "how_its_cells_were_made": "The learned potential PET-MAD-S 1.6 cooled 6 melts of about 100 atoms (starting temperature 3100 to 3500 K) at 67 to 77 K/ps, with its pressure corrected to DFT's, to 45% of their starting temperature, and then to 300 K in a few ps. VASP, in r²SCAN+rVV10 without spin, then relaxed each glass's atoms and volume at 0 K. Springs kept the hot anions from pairing. So fast a quench leaves more disorder than a real glass has, and the composition may really crystallise or unmix.", "cell": "Number 3 of 6. One cell's values scatter about the glass's.", "atoms_in_the_cell": {"Ga": 26, "In": 14, "O": 60}, "structure": {"method": "A learned potential's quench, last relaxed in r²SCAN+rVV10 by our DFT code.", "cubic_cell_side_angstrom": 10.842, "positions_angstrom": {"Ga": [[6.51, 7.45, 10.57], [2.57, 4.19, 9.69], [9.71, 10.57, 1.94], [8.27, 5.07, 6.85], [3.25, 5.32, 6.42], [8.57, 5.22, 3.6], [9.55, 8.05, 3.67], [9.17, 10.31, 5.94], [5.85, 4.28, 5.17], [10.32, 3.66, 8.62], [1.99, 5.98, 1.58], [0.11, 5.7, 5.75], [1.68, 9.25, 2.81], [1.57, 1.52, 9.69], [6.37, 6.8, 2.82], [0.44, 1.38, 4.07], [4.16, 8.37, 1.55], [5.06, 1.55, 4.22], [8.24, 4.78, 0.26], [6.72, 9.69, 2.7], [7.3, 2.57, 9.11], [4.46, 1.73, 9.41], [8.91, 8.09, 8.34], [0.86, 6.58, 8.58], [3.73, 6.77, 9.48], [2.71, 1.08, 6.62]], "In": [[9.95, 7.53, 0.62], [9.89, 0.06, 9.44], [10.69, 3.45, 1.26], [4.66, 4.44, 1.11], [4.08, 0.98, 1.55], [8.31, 2.28, 5.84], [6.6, 10.36, 10.17], [5.8, 0.08, 7.09], [0.99, 9.02, 6.38], [2.44, 3.52, 4.03], [4.14, 8.75, 5.07], [7.24, 2.22, 1.56], [5.99, 7.1, 7.17], [2.89, 9.72, 9.42]], "O": [[3.48, 1.81, 3.31], [9.39, 9.65, 0.35], [4.08, 3.99, 5.38], [0.75, 7.08, 6.8], [8.64, 4.22, 2.02], [5.96, 0.46, 2.98], [8.12, 6.56, 0.02], [0.51, 3.0, 3.18], [5.82, 2.0, 8.18], [8.4, 3.28, 7.8], [1.71, 4.94, 5.43], [0.95, 4.81, 9.03], [3.22, 0.77, 10.52], [6.42, 5.04, 6.74], [5.53, 6.46, 1.23], [5.62, 3.14, 2.38], [6.63, 5.43, 3.95], [5.79, 1.16, 0.3], [10.84, 1.89, 8.64], [8.48, 9.74, 3.19], [5.83, 8.98, 6.23], [5.4, 8.36, 3.28], [3.36, 5.28, 8.23], [3.01, 4.72, 2.43], [2.18, 9.1, 4.62], [2.86, 1.97, 8.25], [10.27, 7.43, 9.38], [6.4, 2.52, 5.0], [8.66, 4.19, 5.16], [7.38, 8.65, 9.23], [10.0, 6.28, 4.31], [10.82, 8.4, 2.36], [9.84, 1.03, 5.16], [9.8, 9.65, 7.66], [4.89, 10.46, 8.87], [10.09, 8.97, 5.17], [1.51, 2.95, 0.03], [4.16, 6.88, 6.03], [8.21, 7.06, 2.75], [5.56, 6.66, 9.18], [9.58, 3.84, 10.32], [3.33, 9.95, 2.11], [1.68, 1.84, 5.36], [0.23, 5.72, 1.2], [6.37, 9.02, 0.97], [1.0, 10.59, 9.95], [2.33, 10.22, 7.31], [8.15, 6.97, 7.11], [4.32, 0.56, 5.69], [6.91, 3.61, 10.62], [8.03, 0.91, 9.54], [9.17, 1.48, 1.62], [4.12, 8.38, 10.57], [0.54, 0.01, 2.81], [7.69, 0.36, 6.42], [2.6, 7.58, 2.22], [3.03, 5.68, 0.0], [10.09, 4.99, 7.24], [2.26, 7.75, 8.9], [4.15, 3.37, 10.24]]}}, "density": {"method": "The volume that VASP's r²SCAN+rVV10 gave after the learned potential's quench.", "known_error": "It was 4% from the measured density (root mean square) in 45 oxide glasses and dense films.", "g_per_cm3": 5.71}, "thermal_conductivity": {"method": "Calculated by the harmonic theory of Allen and Feldman, in r²SCAN+rVV10 without spin, by our plane-wave PAW DFT code. That relaxed the cell's atoms again at its volume, to 0.003 eV/Å, and found its force constants by perturbation theory, at 500 eV and Γ. They were interpolated to 4×4×4 wavevectors, with the long-ranged forces of the Born charges. A mode's diffusivity sums its couplings to the others by the heat flux, and we gave that sum's delta function a Gaussian's standard deviation of 1 meV, which is four spacings of the lower half of the modes. The modes have Bose–Einstein statistics, and the structure is frozen at every temperature. Anharmonicity, the long free paths of sound waves, any electrons' heat and a film's interfaces are left out.", "known_error": "It usually reads low, and it failed its check on films. For about 55 bulk oxide glasses at room temperature, it gave a median 0.8 of the measured value, and 0.65 to 1.1 for eight in ten. About a quarter of those were measured as diffusivities, which we multiplied by our own heat capacities. For 19 oxide and nitride films the median was 0.8 too, but that range was 0.5 to 1.6, and it predicted the changes between one laboratory's films no better than assuming none. In–Zn and In–Ga–Zn oxides read 0.45 to 0.75, and no oxide of Hf or Zr could be checked. Other temperatures are nearly unchecked, and the cold values can be much lower still, as Si₃N₄'s was at 100 K.", "at_300_k_w_per_m_k": 0.832, "along_x_y_and_z_at_300_k_w_per_m_k": [0.894, 0.851, 0.751], "by_temperature_w_per_m_k": {"100 K": 0.495, "150 K": 0.637, "200 K": 0.728, "250 K": 0.789, "300 K": 0.832, "400 K": 0.884, "500 K": 0.913, "600 K": 0.93}}, "dielectric_response": {"method": "Perturbation theory in r²SCAN+rVV10 by our DFT code, on a shifted 2×2×2 mesh, with the ions' part from the harmonic modes at Γ. One soft mode can dominate that part in a cell.", "known_error": "These weren't themselves checked against measurements. In 356 oxide cells both constants were a median 2% above those of a method in VASP, whose static constant erred by about 25% against measured oxides. That one was 1.6 to 1.8 times too high for five of nine films with much La or Zr, and only 0.4 to 0.6 of the four highest measured constants, those of Nb₂O₅, SrTa₂O₆, LaLuO₃ and a bismuth borate.", "electronic_dielectric_constant": 3.83, "static_dielectric_constant": 21.2, "mean_born_charges_e": {"Ga": 2.94, "In": 3.21, "O": -2.02}}, "run_times": ["r²SCAN+rVV10 relaxation, perturbation theory with a field and Allen–Feldman sums in our DFT code (100 atoms): 719 s on 16 vCPUs (AMD EPYC)."]}